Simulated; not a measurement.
{"formula": "Mg8AuGa2", "space_group": "Immm", "property": "plasma frequency and Fermi velocity", "method": {"name": "r²SCAN", "program": "The DFT code and BoltzTraP2 26.3.1", "known_error": "In our tests on 28 metals, its plasma frequencies missed the measured ones by 13% in the median and were mostly too high, most of all in the magnets Fe and FeSn, at 1.7 and 2.6 times the measured."}, "notes": ["BoltzTraP2 interpolated the bands from 1173 irreducible k-points. The sums over the Fermi surface are at 300 K, without spin–orbit coupling. The plasma frequency is Drude's, unscreened. All electrons are taken to have one mean free path λ, which isn't calculated. Correlations that make electrons heavier are left out."], "values": {"plasma_frequency_eV": 4.97, "rms_fermi_velocity_1e5_m_per_s": 8.11, "resistivity_times_mean_free_path_1e-16_ohm_m2": 17.2, "lowest_plasma_frequency_eV": 4.85, "highest_plasma_frequency_eV": 5.1, "resistivity_times_mean_free_path_along_best_axis_1e-16_ohm_m2": 16.7, "resistivity_times_mean_free_path_along_worst_axis_1e-16_ohm_m2": 17.9}, "structure": {"cell": {"a": 4.575, "b": 6.964, "c": 13.65}, "sites": [["Mg", "4g", 0, 0.2776, 0], ["Mg", "4i", 0, 0, 0.1624], ["Mg", "8l", 0, 0.2299, 0.3485], ["Au", "2b", 0, 0.5, 0.5], ["Ga", "4j", 0.5, 0, 0.3193]], "relaxed_in": "r²SCAN", "starting_structure": "a calculated one from the Alexandria database"}, "ground_state": {"method": "r²SCAN", "program": "dft", "energy_above_hull_meV_per_atom": 43, "magnetic_order": "none"}, "notes_on_the_results": {"notes": ["The plasma frequency is 5.10 eV along a, 4.96 along c and 4.85 along b, with a root mean square of 4.97. On their own k-mesh, these sums have 0.28 states per eV and atom at the Fermi level.", "The resistivity times λ is 16.7 × 10⁻¹⁶ Ω m² along a, 17.2 along b and 17.9 along c, with a harmonic mean of 17.2."]}, "run_times": {"this_property": ["r²SCAN single point with band energies, 7 runs (11 atoms, 192 k-points): from 8 s (bands at 65 k-points) to 30 s (bands at 1,173 k-points) on 16 vCPUs, summing to 2.0 min.", "BoltzTraP2, band interpolation and Boltzmann transport, 4 runs (11 atoms, 6 bands): from 10 s (65 irreducible k-points) to 15 s (1,173 irreducible k-points) on 4 vCPUs (Intel Xeon), summing to 47 s.", "Together these used 35 vCPU-minutes."]}}